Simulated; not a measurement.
{"formula": "TiCo", "space_group": "Pm-3m", "property": "relaxed structure and ground state", "method": {"name": "RPBE", "program": "dft", "in_general": "The crystal is relaxed with density functional theory in a plane-wave PAW code, using RPBE, a GGA functional, with spin. DFT starts from a learned potential's guess (PET-MAD or PET-OMat) where that lies near the starting structure, and from the starting structure too where the guess goes far. A few collinear magnetic orders are tried wherever a moment survives, and the relaxation keeps the starting symmetry unless such an order lowers it. All this is at 0 K, for perfectly ordered crystals, without zero-point energy, spin–orbit coupling, a Hubbard U or long-range dispersion forces."}, "values": {"volume_Å3_per_atom": 13.68, "density_g_per_cm3": 6.48, "formation_energy_eV_per_atom": -0.386, "band_gap_eV": 0.0, "magnetic_order": "ferromagnetic", "net_spin_moment_μB_per_formula_unit": 0.89, "largest_atomic_spin_moment_μB": 1.07}, "structure": {"cell": {"a": 3.013}, "sites": [["Ti", "1a", 0, 0, 0], ["Co", "1b", 0.5, 0.5, 0.5]], "relaxed_in": "RPBE", "starting_structure": "a calculated one from the Materials Project", "before_relaxation": {"space_group": "Pm-3m", "cell": {"a": 2.986}, "sites": [["Ti", "1a", 0, 0, 0], ["Co", "1b", 0.5, 0.5, 0.5]]}}, "notes_on_the_results": {"notes": ["Relaxed TiCo: space group Pm-3m, 2 atoms in the primitive cell, 13.68 Å³ per atom, 6.48 g/cm³", "Neighbours: Ti has 8 Co at 2.61 Å and 6 Ti at 3.01 Å. Co has 8 Ti at 2.61 Å and 6 Co at 3.01 Å.", "Formation energy: −0.386 eV per atom, from hcp Ti (space group P6_3/mmc) and ferromagnetic hcp Co (space group P6_3/mmc).", "Magnetism: ferromagnetic, with a net moment of 0.89 μB per formula unit (μ₀M = 0.379 T). The moments within atomic spheres, whose radii are about 0.4 of each atom's shortest bond and so grow with it, are Ti −0.08, Co 1.07 μB.", "This is the lowest state found from seven collinear starts. On the structure relaxed from parallel spins, rougher runs with fewer k-points give the states these energies in meV per Co, by the share of Co–Co pairs that are opposed: parallel, 0; 1/6 at 3.01 Å, +23; 1/3 at 3.01 Å, +40; 2/3 at 3.01 Å (0.8 μB on Co), +48; all at 3.01 Å (0.7 μB on Co), +52. With each relaxed and with the full k-points, the best other state lies 10.0 meV per Co higher. The best other state turns over less often than the simplest orders do, as with two layers up and two down, or unevenly, as with one spin in four. The lowest of those simplest orders lies at +38 meV per Co with the full k-points. The list leaves out further states, from +53 up.", "Band gap (RPBE): none, so it is a metal. The density of states at the Fermi level, averaged over about 0.1 eV, is 0.76 per eV per atom. Its spin polarisation is 67%, in favour of the majority spin."]}, "run_times": {"this_calculation": ["RPBE single point, 8 runs: from 6 s (2 atoms, 500 k-points, spin-polarised) to 21 s (8 atoms, 512 k-points, spin-polarised, light settings) on 4 vCPUs (Intel Xeon), summing to 94 s.", "RPBE single point (8 atoms, 2,048 k-points, spin-polarised): 9 s on 16 vCPUs (AMD EPYC).", "RPBE relaxation, 5 runs (spin-polarised): from 8 s (2 atoms, 3,456 k-points, 5 steps) to 20 s (8 atoms, 324 k-points, 6 steps) on 4 vCPUs (Intel Xeon), summing to 71 s.", "RPBE relaxation (4 atoms, 3,872 k-points, spin-polarised, 5 steps): 13 s on 16 vCPUs (Intel Xeon).", "RPBE single point with band energies (2 atoms, 8,192 k-points, bands at 288 k-points, spin-polarised): 7 s on 4 vCPUs (Intel Xeon).", "Together these used 17 vCPU-minutes."]}}